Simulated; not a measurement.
{"material": "ScPd on CdS(0001)", "family": "metallic compounds on III–V and II–VI semiconductors", "design": {"semiconductor": "CdS", "face": "(0001)", "contact": "ScPd"}, "name": "ScPd on CdS(0001)", "semiconductor": "CdS", "semiconductor_face": "(0001)", "contact": "ScPd", "contact_structure": "relaxed from COD 1523179", "contact_space_group": "Pm-3m", "spin": "none, so any magnetic order is left out", "terminating_element": null, "segregated_element": null, "method": "Periodic cells of alternating semiconductor and contact, each with two interfaces and its own orientation of the contact, which takes the strain. The learned potential PET-MAD chose each cell's endings and arrangement. Our DFT code then relaxed all but the semiconductor's middle in r²SCAN (PAW, 480 eV). A barrier joins r²SCAN's Fermi level to the bulk's HSE06 band edges through the electrostatic potential in that middle, with spin–orbit coupling in the valence edge. It is the named face's, and the interface energy is the mean of that face's and the opposite one's. The interface energy is against the bulk semiconductor and the strained contact, whose strain energy is the learned potential's, at the chemical potentials given, and against the pure element for any added atoms. A relaxation has settled once its forces are under 0.12 eV/Å and the next step promises under 0.03 eV, or once they are under 0.35 eV/Å and two steps have gained under 0.03 eV.", "check_against_measurements": {"summary": "This method failed its comparison with measurements on such contacts. Against 47 published barriers of cleanly laid contacts on III–V crystals, nearly all pure metals and two on an antimony-covered face, it was 0.30 eV off (root mean square), and 0.19 eV too low on average. The difference between two contacts on one crystal was 0.22 eV off, which is worse than the 0.17 eV of predicting none, though the difference between two semiconductors under one metal did beat that. These compounds, the ordered alloys and interface energies are unchecked. So these values are this method's, and aren't known to be a real contact's.", "properties": {}}, "notes": ["on this polar face the barrier is rough, as the potential's slope in the semiconductor's middle is followed in a straight line to the face", "every interface is clean and at 0 K; the search lets the outer 3 to 4 Å of each crystal mix, which for a reactive metal can take up most or all of the contact, as that may be only 11 Å thick", "the search is short and can miss the lowest arrangement, and the barriers have no image lowering or band bending", "the k-mesh is shifted to leave out the zone's centre, so states at a band's very edge aren't sampled; a negative barrier means that the Fermi level lies in the band, and its size is rough", "VASP supplied the band edges' small steps from the k-mesh to the true extrema, and the spin–orbit shift", "the search could add or remove outer atoms, so the element that meets the contact needn't be the one that usually ends this face", "the comparison with measurements above has no II–VI crystal; in a separate one, electron barriers on ZnS, ZnTe and CdTe were nearly 0.4 eV too low"], "caution": "Some of these results are doubtful; see the notes after them.", "electron_barrier_eV": -0.51, "hole_barrier_eV": 2.67, "hse06_band_gap_eV": 2.16, "interface_energy_J_per_m2": -1.08, "values_are": "means over the cells", "cells_without_a_result": 0, "barrier_standard_error_eV": 0.1, "barrier_standard_error_is": "from the 0.14 eV by which such a contact's cells usually scatter", "chemical_potentials_against_the_elements_eV": {"Cd": -0.81, "S": -0.81, "Sc": -0.93, "Pd": -0.93}, "cells": [{"contact_face": "(111)", "contact_strains_percent": [3.4, 3.4], "area_angstrom2": 60.2, "formula": "Cd28Pd17S35Sc21", "electron_barrier_eV": -0.58, "hole_barrier_eV": 2.74, "interface_energy_J_per_m2": -1.16, "rough_electron_barrier_at_the_opposite_face_eV": 0.64, "k_mesh": [4, 4, 1], "largest_force_eV_per_angstrom": 0.084, "relaxation_settled": true, "thickest_mixed_layer_angstrom": 2.3, "contact_atoms": 38, "contact_atoms_over_3.6_angstrom_from_the_semiconductors": 15, "structure_from_the_learned_potential": {"lattice_angstrom": [[8.341, 0.0, 0.0], [-4.17, 7.223, 0.0], [-4.423, 2.351, 38.331]], "species": ["Pd", "Pd", "Pd", "Sc", "Sc", "Sc", "Pd", "S", "Pd", "S", "Pd", "Sc", "S", "Sc", "Sc", "S", "S", "Cd", "S", "Cd", "Cd", "Cd", "S", "S", "S", "S", "Cd", "Cd", "Cd", "Cd", "S", "S", "S", "S", "Cd", "Cd", "Cd", "Cd", "S", "S", "S", "S", "Cd", "Cd", "Cd", "Cd", "S", "S", "S", "S", "Cd", "Cd", "Cd", "Cd", "S", "S", "S", "S", "Cd", "Cd", "Cd", "Cd", "S", "S", "S", "S", "Cd", "Cd", "Cd", "Cd", "Sc", "S", "S", "S", "S", "Sc", "Sc", "Pd", "Pd", "S", "Sc", "Sc", "Sc", "Pd", "Pd", "Pd", "Sc", "Sc", "Sc", "Pd", "Pd", "Pd", "Sc", "Sc", "Sc", "Pd", "Pd", "Pd", "Sc", "Sc", "Sc"], "cartesian_positions_angstrom": [[-0.18, 2.448, -18.126], [-0.301, 7.108, -18.063], [3.962, 5.074, -17.796], [2.601, 7.538, -16.658], [-1.542, 4.606, -16.586], [2.367, 2.342, -16.362], [1.452, 5.071, -16.54], [4.968, 2.517, -16.19], [-2.775, 6.905, -16.192], [-0.196, 2.421, -15.591], [-0.058, 6.933, -15.319], [3.878, 5.084, -14.887], [6.16, 4.71, -13.913], [6.12, 2.137, -13.787], [0.451, 4.34, -13.934], [2.072, 6.778, -14.076], [2.68, 3.229, -13.882], [-1.952, 7.647, -13.578], [-0.332, 2.694, -12.192], [3.875, 1.109, -11.326], [-3.152, 7.989, -11.092], [5.804, 2.94, -10.914], [4.176, 0.01, -8.942], [2.092, 3.555, -9.126], [4.132, 7.287, -8.947], [-2.134, 3.672, -8.63], [2.045, 5.877, -8.113], [0.084, 2.507, -8.038], [-2.105, 6.155, -8.044], [4.013, 2.408, -7.993], [2.085, 6.019, -5.5], [4.17, 2.408, -5.5], [-2.085, 6.019, -5.5], [0.0, 2.408, -5.5], [0.0, 0.0, -4.666], [-2.085, 3.612, -4.666], [4.17, 0.0, -4.666], [2.085, 3.612, -4.666], [0.0, 0.0, -2.112], [-2.085, 3.612, -2.112], [4.17, 0.0, -2.112], [2.085, 3.612, -2.112], [2.085, 6.019, -1.277], [4.17, 2.408, -1.277], [-2.085, 6.019, -1.277], [0.0, 2.408, -1.277], [2.085, 6.019, 1.277], [4.17, 2.408, 1.277], [-2.085, 6.019, 1.277], [0.0, 2.408, 1.277], [0.0, 0.0, 2.112], [-2.085, 3.612, 2.112], [4.17, 0.0, 2.112], [2.085, 3.612, 2.112], [0.0, 0.0, 4.666], [-2.085, 3.612, 4.666], [4.17, 0.0, 4.666], [2.085, 3.612, 4.666], [2.085, 6.019, 5.5], [4.17, 2.408, 5.5], [-2.085, 6.019, 5.5], [0.0, 2.408, 5.5], [3.966, 2.471, 8.083], [-1.854, 6.04, 8.093], [-0.224, 2.431, 8.116], [2.31, 5.935, 8.028], [0.199, 0.023, 8.742], [4.479, 0.087, 8.703], [1.834, 3.603, 8.961], [6.006, 3.694, 8.943], [3.217, 5.572, 11.768], [5.742, 0.43, 11.047], [0.798, 0.234, 11.284], [0.88, 4.296, 11.382], [5.316, 3.87, 11.484], [-0.877, 2.281, 11.861], [-0.655, 6.878, 12.022], [-1.905, 4.931, 13.426], [2.036, 7.3, 13.512], [2.67, 1.702, 13.405], [4.912, 2.625, 13.86], [-3.44, 7.323, 13.96], [0.801, 4.657, 13.996], [-0.8, 2.406, 14.808], [-0.562, 7.047, 14.919], [3.527, 5.028, 14.817], [2.25, 2.4, 15.851], [-2.002, 4.87, 16.019], [2.171, 7.271, 16.051], [-3.27, 7.375, 16.639], [4.916, 2.425, 16.655], [0.789, 4.861, 16.784], [3.538, 4.762, 17.615], [-0.558, 7.242, 17.779], [-0.521, 2.469, 17.639], [2.213, 2.459, 18.714], [-1.869, 4.8, 18.878], [2.131, 7.067, 18.877], [-3.354, 7.178, 19.35], [5.084, 2.383, 19.511], [0.77, 4.781, 19.613]]}, "structure_relaxed_in_r2scan": {"lattice_angstrom": [[8.341, 0.0, 0.0], [-4.17, 7.223, 0.0], [-4.43, 2.404, 38.322]], "species": ["Pd", "Pd", "Pd", "Sc", "Sc", "Sc", "Pd", "S", "Pd", "S", "Pd", "Sc", "S", "Sc", "Sc", "S", "S", "Cd", "S", "Cd", "Cd", "Cd", "S", "S", "S", "S", "Cd", "Cd", "Cd", "Cd", "S", "S", "S", "S", "Cd", "Cd", "Cd", "Cd", "S", "S", "S", "S", "Cd", "Cd", "Cd", "Cd", "S", "S", "S", "S", "Cd", "Cd", "Cd", "Cd", "S", "S", "S", "S", "Cd", "Cd", "Cd", "Cd", "S", "S", "S", "S", "Cd", "Cd", "Cd", "Cd", "Sc", "S", "S", "S", "S", "Sc", "Sc", "Pd", "Pd", "S", "Sc", "Sc", "Sc", "Pd", "Pd", "Pd", "Sc", "Sc", "Sc", "Pd", "Pd", "Pd", "Sc", "Sc", "Sc", "Pd", "Pd", "Pd", "Sc", "Sc", "Sc"], "cartesian_positions_angstrom": [[-0.167, 2.396, -18.148], [-0.303, 7.068, -18.064], [3.982, 5.038, -17.789], [2.633, 7.509, -16.65], [-1.552, 4.59, -16.619], [2.335, 2.358, -16.394], [1.461, 5.096, -16.538], [4.96, 2.462, -16.196], [-2.758, 6.89, -16.209], [-0.21, 2.432, -15.612], [-0.021, 6.97, -15.316], [3.859, 5.088, -14.887], [6.131, 4.707, -13.871], [6.183, 2.141, -13.88], [0.464, 4.411, -13.992], [2.102, 6.8, -14.036], [2.655, 3.251, -13.849], [-1.985, 7.702, -13.664], [-0.307, 2.712, -12.204], [3.843, 1.076, -11.362], [-3.149, 8.007, -11.105], [5.81, 2.917, -10.986], [4.173, 0.011, -8.923], [2.087, 3.565, -9.09], [4.135, 7.291, -8.924], [-2.14, 3.666, -8.665], [2.048, 5.903, -8.131], [0.061, 2.503, -8.051], [-2.107, 6.142, -8.058], [4.036, 2.414, -8.014], [2.085, 6.019, -5.5], [4.17, 2.408, -5.5], [-2.085, 6.019, -5.5], [0.0, 2.408, -5.5], [0.0, 0.0, -4.666], [-2.085, 3.612, -4.666], [4.17, 0.0, -4.666], [2.085, 3.612, -4.666], [0.0, 0.0, -2.112], [-2.085, 3.612, -2.112], [4.17, 0.0, -2.112], [2.085, 3.612, -2.112], [2.085, 6.019, -1.277], [4.17, 2.408, -1.277], [-2.085, 6.019, -1.277], [0.0, 2.408, -1.277], [2.085, 6.019, 1.277], [4.17, 2.408, 1.277], [-2.085, 6.019, 1.277], [0.0, 2.408, 1.277], [0.0, 0.0, 2.112], [-2.085, 3.612, 2.112], [4.17, 0.0, 2.112], [2.085, 3.612, 2.112], [0.0, 0.0, 4.666], [-2.085, 3.612, 4.666], [4.17, 0.0, 4.666], [2.085, 3.612, 4.666], [2.085, 6.019, 5.5], [4.17, 2.408, 5.5], [-2.085, 6.019, 5.5], [0.0, 2.408, 5.5], [3.964, 2.449, 8.061], [-1.846, 6.022, 8.066], [-0.205, 2.439, 8.088], [2.331, 5.927, 8.011], [0.214, 0.032, 8.745], [4.483, 0.062, 8.731], [1.858, 3.601, 9.006], [6.015, 3.669, 8.95], [3.235, 5.563, 11.814], [5.741, 0.377, 11.038], [0.828, 0.248, 11.26], [0.892, 4.249, 11.378], [5.322, 3.835, 11.469], [-0.921, 2.289, 11.878], [-0.666, 6.884, 12.059], [-1.975, 4.974, 13.432], [2.038, 7.313, 13.511], [2.686, 1.679, 13.453], [4.904, 2.637, 13.928], [-3.463, 7.364, 13.984], [0.766, 4.67, 14.007], [-0.821, 2.424, 14.801], [-0.531, 7.029, 14.935], [3.53, 5.051, 14.782], [2.226, 2.43, 15.885], [-1.982, 4.859, 16.02], [2.172, 7.26, 16.051], [-3.321, 7.346, 16.679], [4.914, 2.404, 16.704], [0.786, 4.834, 16.751], [3.558, 4.771, 17.607], [-0.577, 7.242, 17.766], [-0.533, 2.446, 17.646], [2.242, 2.458, 18.687], [-1.858, 4.818, 18.88], [2.133, 7.083, 18.874], [-3.356, 7.172, 19.356], [5.069, 2.39, 19.499], [0.764, 4.787, 19.581]]}}, {"contact_face": "(210)", "contact_strains_percent": [-1.9, -5.0], "area_angstrom2": 90.4, "formula": "Cd42Pd32S50Sc38", "electron_barrier_eV": -0.43, "hole_barrier_eV": 2.59, "interface_energy_J_per_m2": -0.99, "rough_electron_barrier_at_the_opposite_face_eV": -0.18, "depth_of_the_deepest_atom_whose_bonding_differs_from_the_bulks_angstrom": 6.8, "k_mesh": [4, 2, 1], "largest_force_eV_per_angstrom": 0.087, "relaxation_settled": true, "thickest_mixed_layer_angstrom": 4.5, "contact_atoms": 70, "contact_atoms_over_3.6_angstrom_from_the_semiconductors": 39, "structure_from_the_learned_potential": {"lattice_angstrom": [[0.0, 7.223, 0.0], [-12.511, 0.0, 0.0], [-2.507, 2.665, 39.666]], "species": ["Sc", "Sc", "Sc", "Sc", "Pd", "Pd", "Pd", "Pd", "Sc", "Sc", "Sc", "Pd", "Pd", "Pd", "Pd", "Sc", "S", "S", "Sc", "Sc", "S", "Sc", "Cd", "Cd", "Cd", "S", "S", "S", "Cd", "Sc", "Cd", "S", "Cd", "Sc", "S", "S", "S", "S", "S", "S", "Cd", "Cd", "Cd", "Cd", "Cd", "Cd", "S", "S", "S", "S", "S", "S", "Cd", "Cd", "Cd", "Cd", "Cd", "Cd", "S", "S", "S", "S", "S", "S", "Cd", "Cd", "Cd", "Cd", "Cd", "Cd", "S", "S", "S", "S", "S", "S", "Cd", "Cd", "Cd", "Cd", "Cd", "Cd", "S", "S", "S", "S", "S", "S", "Cd", "Cd", "Cd", "Cd", "Cd", "Cd", "S", "S", "S", "S", "S", "Cd", "Cd", "Cd", "Cd", "S", "Cd", "Cd", "S", "Sc", "S", "S", "S", "S", "S", "Sc", "Sc", "Sc", "Sc", "Sc", "S", "Pd", "Pd", "Pd", "Sc", "Sc", "Sc", "Pd", "Pd", "Pd", "Pd", "Pd", "Sc", "Sc", "Sc", "Sc", "Pd", "Pd", "Pd", "Pd", "Sc", "Sc", "Sc", "Sc", "Pd", "Pd", "Pd", "Pd", "Sc", "Sc", "Sc", "Sc", "Pd", "Pd", "Pd", "Pd", "Sc", "Sc", "Sc", "Sc", "Pd", "Pd", "Pd", "Pd"], "cartesian_positions_angstrom": [[-5.348, 4.028, -17.745], [-11.599, 4.041, -17.746], [-8.481, 4.067, -17.45], [-2.205, 3.68, -17.616], [-10.15, 6.312, -17.163], [-6.786, 6.29, -17.127], [-0.727, 6.007, -17.124], [-3.687, 5.941, -16.92], [-4.984, 1.072, -16.299], [-11.955, 1.214, -16.269], [-8.462, 0.931, -15.892], [-6.726, 3.099, -15.618], [-10.243, 3.149, -15.602], [-3.794, 3.352, -15.469], [-0.834, 3.568, -15.287], [-2.044, 1.374, -14.096], [-0.482, 6.686, -14.79], [-3.91, 6.846, -14.446], [-10.704, 5.628, -14.45], [-6.176, 5.526, -14.465], [-8.378, 6.678, -13.802], [-2.975, 4.564, -13.262], [-5.5, 2.26, -13.33], [-8.586, 3.248, -13.467], [-11.643, 2.765, -13.238], [-3.068, 2.299, -12.013], [-5.266, 5.132, -12.101], [-11.053, 5.254, -12.027], [-7.174, 0.628, -11.673], [-4.034, 0.029, -11.442], [-12.118, 0.67, -11.546], [-1.85, 6.083, -11.627], [-7.352, 3.653, -11.046], [-0.065, 4.824, -10.189], [-8.324, 0.03, -9.166], [-4.2, 0.078, -8.922], [-10.567, 3.592, -8.976], [-1.94, 3.636, -8.89], [-12.418, 7.041, -8.907], [-6.341, 3.651, -8.72], [-4.154, 2.506, -8.057], [-6.346, 6.111, -8.036], [-8.434, 2.311, -8.024], [-10.176, 5.949, -8.005], [-2.194, 6.04, -7.986], [0.021, 2.275, -7.962], [-10.426, 6.019, -5.5], [-12.511, 2.408, -5.5], [-6.256, 6.019, -5.5], [-8.341, 2.408, -5.5], [-2.085, 6.019, -5.5], [-4.17, 2.408, -5.5], [-8.341, 0.0, -4.666], [-10.426, 3.612, -4.666], [-4.17, 0.0, -4.666], [-6.256, 3.612, -4.666], [0.0, 0.0, -4.666], [-2.085, 3.612, -4.666], [-8.341, 0.0, -2.112], [-10.426, 3.612, -2.112], [-4.17, 0.0, -2.112], [-6.256, 3.612, -2.112], [0.0, 0.0, -2.112], [-2.085, 3.612, -2.112], [-10.426, 6.019, -1.277], [-12.511, 2.408, -1.277], [-6.256, 6.019, -1.277], [-8.341, 2.408, -1.277], [-2.085, 6.019, -1.277], [-4.17, 2.408, -1.277], [-10.426, 6.019, 1.277], [-12.511, 2.408, 1.277], [-6.256, 6.019, 1.277], [-8.341, 2.408, 1.277], [-2.085, 6.019, 1.277], [-4.17, 2.408, 1.277], [-8.341, 0.0, 2.112], [-10.426, 3.612, 2.112], [-4.17, 0.0, 2.112], [-6.256, 3.612, 2.112], [0.0, 0.0, 2.112], [-2.085, 3.612, 2.112], [-8.341, 0.0, 4.666], [-10.426, 3.612, 4.666], [-4.17, 0.0, 4.666], [-6.256, 3.612, 4.666], [0.0, 0.0, 4.666], [-2.085, 3.612, 4.666], [-10.426, 6.019, 5.5], [-12.511, 2.408, 5.5], [-6.256, 6.019, 5.5], [-8.341, 2.408, 5.5], [-2.085, 6.019, 5.5], [-4.17, 2.408, 5.5], [-8.391, 2.434, 7.982], [-4.044, 2.292, 7.992], [-10.446, 6.14, 8.089], [-12.45, 2.483, 8.121], [-2.083, 6.097, 8.133], [-6.166, 3.51, 8.365], [-2.068, 3.659, 8.802], [-10.394, 3.746, 8.856], [-12.516, 0.091, 8.974], [-6.313, 6.034, 8.828], [-8.497, 0.2, 9.075], [-4.078, 0.058, 9.245], [-6.205, 2.868, 10.841], [-7.265, 5.152, 11.255], [-2.558, 3.565, 11.321], [-9.475, 3.812, 11.299], [-12.317, 0.263, 11.632], [-3.467, 0.227, 11.762], [-8.643, 0.137, 11.693], [-1.573, 5.67, 12.292], [-4.584, 2.436, 12.613], [-10.793, 2.095, 12.628], [-7.748, 2.318, 12.725], [-1.495, 1.811, 12.931], [-12.386, 3.954, 13.457], [-3.313, 4.322, 13.824], [-6.261, 4.495, 13.783], [-9.27, 4.376, 13.799], [-11.412, 6.445, 14.146], [-4.449, 6.735, 14.129], [-7.86, 6.695, 14.15], [-1.666, 6.653, 14.733], [-6.188, 1.585, 14.956], [-9.489, 1.528, 15.013], [-3.142, 1.771, 15.204], [-12.453, 1.514, 15.323], [-1.474, 3.946, 15.68], [-10.91, 3.701, 15.85], [-7.812, 3.722, 15.865], [-4.723, 3.794, 15.948], [-6.279, 6.052, 16.41], [-9.423, 5.986, 16.286], [-12.384, 5.873, 16.826], [-3.26, 5.912, 16.798], [-7.838, 0.849, 17.288], [-10.901, 0.787, 17.421], [-1.591, 0.854, 17.336], [-4.728, 0.887, 17.402], [-6.308, 2.991, 18.196], [-9.421, 3.003, 18.137], [-12.522, 3.031, 18.046], [-3.124, 3.047, 18.103], [-7.925, 5.274, 18.749], [-10.954, 5.18, 19.052], [-1.557, 5.224, 18.877], [-4.775, 5.217, 18.873], [-6.292, 0.172, 19.677], [-9.443, 0.153, 19.789], [-12.516, 0.162, 19.682], [-3.22, 0.19, 19.736], [-7.865, 2.341, 20.367], [-10.996, 2.366, 20.459], [-1.607, 2.339, 20.328], [-4.773, 2.35, 20.554], [-6.44, 4.567, 20.901], [-9.448, 4.495, 21.342], [-12.522, 4.511, 21.359], [-3.072, 4.507, 20.927]]}, "structure_relaxed_in_r2scan": {"lattice_angstrom": [[0.0, 7.223, 0.0], [-12.511, 0.0, 0.0], [-2.503, 2.635, 39.699]], "species": ["Sc", "Sc", "Sc", "Sc", "Pd", "Pd", "Pd", "Pd", "Sc", "Sc", "Sc", "Pd", "Pd", "Pd", "Pd", "Sc", "S", "S", "Sc", "Sc", "S", "Sc", "Cd", "Cd", "Cd", "S", "S", "S", "Cd", "Sc", "Cd", "S", "Cd", "Sc", "S", "S", "S", "S", "S", "S", "Cd", "Cd", "Cd", "Cd", "Cd", "Cd", "S", "S", "S", "S", "S", "S", "Cd", "Cd", "Cd", "Cd", "Cd", "Cd", "S", "S", "S", "S", "S", "S", "Cd", "Cd", "Cd", "Cd", "Cd", "Cd", "S", "S", "S", "S", "S", "S", "Cd", "Cd", "Cd", "Cd", "Cd", "Cd", "S", "S", "S", "S", "S", "S", "Cd", "Cd", "Cd", "Cd", "Cd", "Cd", "S", "S", "S", "S", "S", "Cd", "Cd", "Cd", "Cd", "S", "Cd", "Cd", "S", "Sc", "S", "S", "S", "S", "S", "Sc", "Sc", "Sc", "Sc", "Sc", "S", "Pd", "Pd", "Pd", "Sc", "Sc", "Sc", "Pd", "Pd", "Pd", "Pd", "Pd", "Sc", "Sc", "Sc", "Sc", "Pd", "Pd", "Pd", "Pd", "Sc", "Sc", "Sc", "Sc", "Pd", "Pd", "Pd", "Pd", "Sc", "Sc", "Sc", "Sc", "Pd", "Pd", "Pd", "Pd", "Sc", "Sc", "Sc", "Sc", "Pd", "Pd", "Pd", "Pd"], "cartesian_positions_angstrom": [[-5.362, 4.033, -17.756], [-11.6, 4.058, -17.787], [-8.481, 4.079, -17.497], [-2.2, 3.702, -17.666], [-10.15, 6.3, -17.152], [-6.794, 6.284, -17.118], [-0.724, 5.992, -17.082], [-3.701, 5.922, -16.965], [-5.015, 1.078, -16.294], [-11.924, 1.239, -16.269], [-8.466, 0.944, -15.92], [-6.725, 3.112, -15.618], [-10.23, 3.19, -15.625], [-3.778, 3.351, -15.497], [-0.844, 3.536, -15.302], [-2.094, 1.368, -14.164], [-0.447, 6.727, -14.741], [-3.919, 6.814, -14.472], [-10.665, 5.661, -14.456], [-6.234, 5.561, -14.432], [-8.4, 6.755, -13.77], [-2.972, 4.574, -13.307], [-5.469, 2.279, -13.362], [-8.61, 3.154, -13.46], [-11.68, 2.816, -13.238], [-3.034, 2.283, -12.042], [-5.276, 5.103, -12.098], [-11.005, 5.29, -11.996], [-7.139, 0.631, -11.635], [-4.036, 0.019, -11.488], [-12.093, 0.601, -11.67], [-1.863, 6.045, -11.601], [-7.354, 3.575, -11.066], [-0.063, 4.83, -10.225], [-8.321, 0.032, -9.141], [-4.195, 0.076, -8.931], [-10.573, 3.59, -8.957], [-1.947, 3.624, -8.894], [-12.429, 7.031, -8.898], [-6.338, 3.658, -8.709], [-4.157, 2.505, -8.095], [-6.329, 6.119, -8.061], [-8.437, 2.328, -8.054], [-10.203, 5.959, -8.032], [-2.184, 6.036, -8.015], [0.013, 2.266, -7.985], [-10.426, 6.019, -5.5], [-12.511, 2.408, -5.5], [-6.256, 6.019, -5.5], [-8.341, 2.408, -5.5], [-2.085, 6.019, -5.5], [-4.17, 2.408, -5.5], [-8.341, 0.0, -4.666], [-10.426, 3.612, -4.666], [-4.17, 0.0, -4.666], [-6.256, 3.612, -4.666], [0.0, 0.0, -4.666], [-2.085, 3.612, -4.666], [-8.341, 0.0, -2.112], [-10.426, 3.612, -2.112], [-4.17, 0.0, -2.112], [-6.256, 3.612, -2.112], [0.0, 0.0, -2.112], [-2.085, 3.612, -2.112], [-10.426, 6.019, -1.277], [-12.511, 2.408, -1.277], [-6.256, 6.019, -1.277], [-8.341, 2.408, -1.277], [-2.085, 6.019, -1.277], [-4.17, 2.408, -1.277], [-10.426, 6.019, 1.277], [-12.511, 2.408, 1.277], [-6.256, 6.019, 1.277], [-8.341, 2.408, 1.277], [-2.085, 6.019, 1.277], [-4.17, 2.408, 1.277], [-8.341, 0.0, 2.112], [-10.426, 3.612, 2.112], [-4.17, 0.0, 2.112], [-6.256, 3.612, 2.112], [0.0, 0.0, 2.112], [-2.085, 3.612, 2.112], [-8.341, 0.0, 4.666], [-10.426, 3.612, 4.666], [-4.17, 0.0, 4.666], [-6.256, 3.612, 4.666], [0.0, 0.0, 4.666], [-2.085, 3.612, 4.666], [-10.426, 6.019, 5.5], [-12.511, 2.408, 5.5], [-6.256, 6.019, 5.5], [-8.341, 2.408, 5.5], [-2.085, 6.019, 5.5], [-4.17, 2.408, 5.5], [-8.383, 2.458, 7.965], [-4.036, 2.288, 7.971], [-10.425, 6.147, 8.072], [-12.432, 2.477, 8.094], [-2.07, 6.106, 8.118], [-6.144, 3.545, 8.363], [-2.056, 3.652, 8.798], [-10.387, 3.754, 8.888], [-12.494, 0.088, 8.998], [-6.322, 6.055, 8.777], [-8.48, 0.232, 9.089], [-4.089, 0.05, 9.247], [-6.211, 2.887, 10.829], [-7.308, 5.156, 11.264], [-2.526, 3.54, 11.28], [-9.508, 3.826, 11.31], [-12.317, 0.235, 11.64], [-3.477, 0.235, 11.752], [-8.663, 0.176, 11.696], [-1.619, 5.664, 12.294], [-4.541, 2.483, 12.581], [-10.785, 2.075, 12.66], [-7.748, 2.353, 12.735], [-1.484, 1.792, 12.951], [-12.419, 3.96, 13.41], [-3.368, 4.371, 13.88], [-6.258, 4.553, 13.741], [-9.253, 4.414, 13.822], [-11.471, 6.364, 14.144], [-4.444, 6.792, 14.147], [-7.871, 6.732, 14.165], [-1.674, 6.674, 14.733], [-6.183, 1.603, 14.94], [-9.482, 1.531, 15.037], [-3.145, 1.804, 15.225], [-12.41, 1.492, 15.306], [-1.468, 3.973, 15.658], [-10.916, 3.697, 15.837], [-7.81, 3.739, 15.858], [-4.762, 3.783, 15.967], [-6.294, 6.074, 16.42], [-9.398, 5.999, 16.317], [-12.356, 5.88, 16.845], [-3.306, 5.901, 16.762], [-7.832, 0.873, 17.31], [-10.9, 0.796, 17.44], [-1.587, 0.85, 17.33], [-4.73, 0.888, 17.417], [-6.297, 2.992, 18.218], [-9.413, 3.044, 18.096], [-12.526, 3.028, 18.058], [-3.138, 3.026, 18.128], [-7.904, 5.274, 18.757], [-10.956, 5.178, 19.072], [-1.567, 5.225, 18.855], [-4.759, 5.213, 18.878], [-6.278, 0.169, 19.716], [-9.444, 0.134, 19.818], [-12.523, 0.161, 19.692], [-3.209, 0.192, 19.753], [-7.874, 2.337, 20.39], [-10.993, 2.355, 20.476], [-1.611, 2.335, 20.364], [-4.756, 2.336, 20.605], [-6.43, 4.543, 20.936], [-9.45, 4.465, 21.385], [-12.515, 4.48, 21.363], [-3.058, 4.509, 20.956]]}}], "notes_on_the_results": {"notes": ["in cells 1 and 2 the two interfaces together are rich in the semiconductor's anions, as the search could choose among a face's endings and add atoms; a real contact with fewer to draw on could have another barrier", "the chemical potentials given are in the middle of the range that the two crystals allow; the search could add or remove atoms at those, as if from a reservoir, and the interface energy includes what that gained; had the two crystals been their only source, with pure elements left over, the same cells would give about 0.1 J/m², or less if those elements reacted in turn", "at electron barriers under 0.18 eV the Fermi level is inside r²SCAN's own conduction band, whose electrons may hold the barrier up", "in all of its cells the two crystals have mixed, so the interface isn't abrupt: the barrier there is that of the mixed layer found, and not of the contact's own crystal and face, and the interface energy includes the heat of that reaction, as far as this thin cell and short search let it go", "the calculated gap is 0.2 to 0.4 eV narrower than the measured one"]}, "run_times": ["structure search with the learned potential PET-MAD, 2 runs (101 to 162 atoms): 515 to 593 s each on 16 vCPUs (AMD EPYC, Intel Xeon).", "r²SCAN relaxation in our DFT code, 2 runs (101 to 162 atoms): 69 to 184 s each on 16 vCPUs (Intel Xeon).", "r²SCAN single point in our DFT code (101 atoms): 462 s on 16 vCPUs (AMD EPYC).", "r²SCAN single point in our DFT code (162 atoms): 231 s on 16 vCPUs (Intel Xeon)."]}